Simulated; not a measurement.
{"formula": "Ba4YZn5", "space_group": "P4/mmm", "property": "relaxed structure and formation energy", "method": {"name": "r²SCAN", "program": "dft", "known_error": "On alloys and other crystals with few anions or none in our tests, it missed measured formation enthalpies by 0.05 eV per atom and volumes by 1.5% on average. Its competing phases and elements may have used any of our builds. Put on one zero, their energies agreed within 0.13 meV per atom in nine of ten, but about one magnetic run in fifty ended in another state."}, "notes": ["The hull is built from a list of measured and predicted phases of these elements, in the same method. Most of those were relaxed by a learned potential and then loosely by DFT, which in a few left the potential's cell as it was.", "In our tests the cohesive energies of 22 transition metals missed by 0.4 eV per atom on average, and a compound carries its elements' errors in proportion.", "The states at the Fermi level are averaged over about 0.1 eV.", "A label such as Ba1 counts that element's sites, in the structure's order.", "The formation energy is relative to bcc Ba, hcp Y (ferromagnetic in r²SCAN, unlike the real metal; the moments lower that metal by about 40 meV per Y atom) and hcp Zn.", "Our list of phases has no other structure of this formula, so none was compared."], "caution": "Some of these results are doubtful; see the notes after them.", "values": {"formation_energy_eV_per_atom": -0.178, "energy_above_hull_meV_per_atom": 84, "cohesive_energy_eV_per_atom": 2.14, "band_gap_eV": 0.0, "states_at_fermi_level_per_eV_per_atom": 0.72, "unenhanced_sommerfeld_coefficient_mJ_per_K2_per_mol_of_atoms": 1.69, "density_g_per_cm3": 5.16, "volume_Å3_per_atom": 31.04, "magnetic_order": "none", "dimensions_of_bonding": 3, "is_polar": false, "nearest_neighbours_Å": {"Zn–Zn": 2.79, "Y–Zn": 3.11, "Ba–Zn": 3.47}, "neighbours": {"Ba1": "8 Zn (4 at 3.51 and 4 at 3.62 Å), 1 Y at 3.71 Å and 4 Ba at 3.94 Å", "Ba2": "8 Zn (4 at 3.47 and 4 at 3.48 Å) and 4 Ba at 3.94 Å", "Y": "8 Zn at 3.11 Å and 2 Ba at 3.71 Å", "Zn1": "8 Ba at 3.48 Å", "Zn2": "1 Zn at 2.79 Å, 4 Y at 3.11 Å and 4 Ba at 3.62 Å", "Zn3": "8 Ba (4 at 3.47 and 4 at 3.51 Å)"}, "shortest_distances_of_other_pairs_Å": {"Y–Y": 3.94}, "lowest_mixture_of_other_formulas": [{"formula": "Ba2Zn", "space_group": "I4/mmm", "share_of_atoms": 0.5, "formation_energy_eV_per_atom": -0.149, "structure_is_from": "the Materials Project"}, {"formula": "BaYZn4", "space_group": "P6/mmm", "share_of_atoms": 0.4, "formation_energy_eV_per_atom": -0.357, "structure_is_by_analogy": true}, {"formula": "YZn2", "space_group": "Imma", "share_of_atoms": 0.1, "formation_energy_eV_per_atom": -0.453, "structure_is_by_analogy": true}], "energy_above_that_mixture_meV_per_atom": 84}, "structure": {"cell": {"a": 3.938, "c": 20.022}, "sites": [["Ba", "2g", 0, 0, 0.1853], ["Ba", "2g", 0, 0, 0.3954], ["Y", "1a", 0, 0, 0], ["Zn", "1d", 0.5, 0.5, 0.5], ["Zn", "2h", 0.5, 0.5, 0.0696], ["Zn", "2h", 0.5, 0.5, 0.2922]], "relaxed_in": "r²SCAN", "before_relaxation": {"source": "a guess, made by putting other elements into a known structure and scaling its cell", "space_group": "P4/mmm", "cell": {"a": 3.964, "c": 19.917}, "sites": [["Ba", "2g", 0, 0, 0.1955], ["Ba", "2g", 0, 0, 0.3986], ["Y", "1a", 0, 0, 0], ["Zn", "1d", 0.5, 0.5, 0.5], ["Zn", "2h", 0.5, 0.5, 0.09], ["Zn", "2h", 0.5, 0.5, 0.2977]]}}, "notes_on_the_results": {"notes": ["DFT reaches this structure both by itself and after a learned potential has taken the relaxation's first steps. No distortion of lower symmetry was looked for, except any that an order of spins or orbitals brings, so the crystal may be unstable against one.", "The crystal's relaxation moved far from the starting structure.", "No lower state came from starting with parallel or opposed spins."]}, "run_times": {"relaxation_and_ground_state": ["The learned potential PET-MAD, first guess at the structure, which DFT may not use (10 atoms): 12 s on 4 vCPUs (AMD EPYC).", "r²SCAN single point, 10 runs (10 atoms): from 9 s (98 k-points, light settings) to 20 s (32 k-points, spin-polarised) on 4 vCPUs (AMD EPYC), summing to 2.5 min.", "r²SCAN single point, 4 runs (20 atoms, spin-polarised, light settings): from 12 s to 16 s (both of those: 50 k-points) on 16 vCPUs (AMD EPYC), summing to 57 s.", "r²SCAN relaxation (10 atoms, 128 k-points, 4 steps): 10 s on 16 vCPUs (AMD EPYC).", "r²SCAN relaxation (10 atoms, 50 k-points, 6 steps): 18 s on 4 vCPUs (AMD EPYC).", "r²SCAN single point with band energies (10 atoms, 144 k-points, bands at 96 k-points): 9 s on 16 vCPUs (AMD EPYC).", "Together these used 32 vCPU-minutes."]}}